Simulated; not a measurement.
{"formula": "Ag5Mn2F12", "space_group": "C2/m", "property": "band gap", "method": {"name": "HSE06, without phonons or spin–orbit coupling", "program": "dft", "known_error": "In our tests on 44 magnetic insulators of 3d metals, HSE06 missed the measured gap, mostly an edge of absorption, by 0.7 eV on average, and was usually too wide."}, "notes": ["The least direct gap is taken within one spin.", "HSE06 can hold up moments and open a false gap in a compound that is really a metal, as many with one d electron or a mixed valence are.", "Coordinates of k are in the reciprocal axes of the conventional cell.", "The remaining notes are on the crystal's structure and ground state.", "r²SCAN+U can choose the wrong magnetic order, or give one to a crystal that really has none."], "caution": "The crystal's structure or ground state is in some doubt; see the notes after the results.", "values": {"band_gap_eV": 1.75, "gap_type": "between opposite spins", "valence_top_at": "zone-boundary point k = (1, 0, −0.5)", "conduction_bottom_at": "zone-boundary point k = (0.5, 0.5, 0)", "least_direct_gap_eV": 2.04, "least_direct_gap_at": "zone-boundary point k = (0.5, 0.5, −0.5)", "sizes_of_the_largest_moments_within_atomic_spheres_μB": {"Mn": 3.27, "Ag": 0.58}}, "structure": {"cell": {"a": 12.522, "b": 6.222, "c": 7.481, "beta": 109.2}, "sites": [["Ag", "2a", 0, 0, 0], ["Ag", "4i", 0.2925, 0, 0.0989], ["Ag", "4i", 0.304, 0, 0.6961], ["Mn", "4h", 0, 0.2495, 0.5], ["F", "4i", 0.009, 0, 0.6738], ["F", "4i", 0.4935, 0, 0.322], ["F", "8j", 0.1342, 0.2315, 0.0634], ["F", "8j", 0.1531, 0.2584, 0.5679]], "relaxed_in": "r²SCAN+U (U = 1.7 eV on Mn)", "starting_structure": "a calculated one from the Alexandria database"}, "ground_state": {"method": "r²SCAN+U", "program": "dft", "energy_above_hull_meV_per_atom": 50, "band_gap_eV": 0.41, "magnetic_order": "ferrimagnetic", "kind_of_order_is_decided_in_this_method": false}, "notes_on_the_results": {"notes": ["The valence top is in the minority spin, and the conduction bottom in the other.", "The remaining notes are on the crystal's structure and ground state.", "The magnetic order is undecided, since the lowest states are too close to rank with confidence.", "The gap depends on the order: in r²SCAN+U and on the same k-points, another state, with opposed spins and no net moment, has a gap that is 0.05 eV wider."]}, "run_times": {"this_property": ["HSE06 single point with band energies (19 atoms, 30 k-points, bands at 8 k-points, spin-polarised): 52 s on 16 vCPUs (AMD EPYC)."]}}